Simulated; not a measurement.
{"formula": "LuBi3O4Cl4", "space_group": "Amm2", "property": "Bader charges", "method": {"name": "r²SCAN+rVV10, with Bader's analysis of the density", "program": "our DFT code", "known_error": "In our tests on over 100 crystals, our DFT code's and VASP's mean charges of an element differed by 0.01 e in the median, and by about 0.3 e at most, in perchlorates, where our DFT code's match a calculation with all the electrons."}, "notes": ["Sites are numbered by element in the order of the structure's list, and are given only where an element's atoms differ by 0.05 e or more.", "A Bader charge is not an oxidation state: in a salt it's usually smaller, and in an alloy it also counts how the atoms share the space.", "Our own script averages the atoms' charges, and gives any maximum of the density on a bond between two like atoms of a non-metal or metalloid to those atoms.", "The values leave out spin–orbit coupling.", "The remaining notes are on the crystal's structure and ground state.", "Without spin–orbit coupling, a wide gap in r²SCAN+rVV10 of an oxide of Bi is typically within about 10% of the measured edge of absorption.", "With spin–orbit coupling a gap in r²SCAN+rVV10 is usually too narrow, so it needn't be nearer the real one than the gap without."], "structure": {"cell": {"a": 3.809, "b": 7.727, "c": 14.831}, "sites": [["Lu", "2a", 0, 0, 0], ["Bi", "2a", 0, 0, 0.4967], ["Bi", "4e", 0.5, 0.2467, 0.164], ["O", "2b", 0.5, 0, 0.0814], ["O", "2b", 0.5, 0, 0.5781], ["O", "4d", 0, 0.25, 0.0778], ["Cl", "2a", 0, 0, 0.2611], ["Cl", "2a", 0, 0, 0.7539], ["Cl", "4e", 0.5, 0.2184, 0.9097]], "relaxed_in": "r²SCAN+rVV10", "starting_structure": "a calculated one, made by putting other elements into a structure from the Materials Project or the Crystallography Open Database and relaxing it with the learned potential PET-OMat"}, "values": {"mean_charges_e": {"Lu": 2.21, "Bi": 1.94, "O": -1.28, "Cl": -0.73}, "charges_of_unlike_sites_e": {"O1": -1.32, "O2": -1.24, "O3": -1.28}, "mean_basin_volumes_Å3": {"Lu": 12.6, "Bi": 18.2, "O": 11.6, "Cl": 26.2}}, "ground_state": {"method": "r²SCAN+rVV10", "program": "our DFT code", "energy_above_hull_meV_per_atom": 7, "magnetic_order": "none"}, "run_times": {"this_property": ["Our DFT code, r²SCAN+rVV10 single point with Bader charges (12 atoms, 192 k-points): 19 s on 4 vCPUs (AMD EPYC)."]}}